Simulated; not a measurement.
{"formula": "AgTa(PO4)2", "space_group": "C2/m", "property": "core-level binding energy in X-ray photoemission", "of": {"line": "O 1s"}, "method": {"name": "HSE06 without the valence electrons' spin–orbit coupling, with a core electron taken out of one atom in a supercell of 48 atoms, and the valence electrons relaxed (ΔSCF)", "program": "dft", "known_error": "In our tests without moments, this calculation in HSE06 missed 25 measured lines of B to Ti by 0.45 eV on average, mostly on the low side."}, "notes": ["The hole leaves the supercell charged. The DFT code adds 0.76 eV for its periodic images, with the electrons' permittivity of 2.9 to 3.2 that it gives in r²SCAN.", "Counted from the valence band's top, an energy tells as much of that top as of the atom's charge, and a spectrum that is counted from the Fermi level would lie higher.", "The sites of O are numbered as the structure lists them, and a value without a site is the mean over its atoms.", "The energies are the calculation's own, with no measured line to set their scale. In the supercell, the DFT code's search for a lower state of the electrons was off. Satellites, vibrations and surfaces are left out.", "The remaining notes are on the crystal's structure and ground state.", "r²SCAN puts Cu's and Ag's filled d levels too high, so such a compound's gap is typically 0.8 to 1.5 eV too narrow, and can close.", "With spin–orbit coupling a gap in r²SCAN is usually too narrow, so it needn't be nearer the real one than the gap without."], "values": {"binding_energy_from_the_valence_band_top_eV": 529.03, "binding_energy_from_the_valence_band_top_by_site_eV": {"O1": 529.32, "O2": 528.32, "O3": 529.24}, "counted_from": "the valence band's top"}, "structure": {"cell": {"a": 8.653, "b": 5.262, "c": 8.106, "beta": 99.32}, "sites": [["Ag", "2a", 0, 0, 0], ["Ta", "2c", 0, 0, 0.5], ["P", "4i", 0.3159, 0, 0.2907], ["O", "4i", 0.1984, 0, 0.417], ["O", "4i", 0.239, 0, 0.1135], ["O", "8j", 0.0778, 0.2643, 0.6653]], "relaxed_in": "r²SCAN", "starting_structure": "a calculated one from the Alexandria database"}, "ground_state": {"method": "r²SCAN", "program": "dft", "energy_above_hull_meV_per_atom": 13, "magnetic_order": "none"}, "notes_on_the_results": {"notes": ["The same calculation in plain r²SCAN gives a mean of 530.52 eV. Part of that difference is the core's own, and alike in all of the element's crystals."]}, "run_times": {"this_property": ["HSE06 single point (12 atoms, 36 k-points): 9 s on 16 vCPUs (Intel Xeon).", "r²SCAN DFPT permittivity and Born charges with their ground state (12 atoms, 108 k-points, further k-points of its own for the field's response): 15 s on 16 vCPUs (AMD EPYC).", "pydefect, image-charge correction: 2 s on 4 vCPUs (AMD EPYC).", "HSE06 ΔSCF core-level binding energy from a ground state and a spin-polarised core-hole run, 3 runs (48 atoms, 9 k-points): 14 to 27 min each on 16 vCPUs (AMD EPYC), summing to 58 min.", "r²SCAN single point (12 atoms, 36 k-points): 7 s on 4 vCPUs (AMD EPYC).", "r²SCAN ΔSCF core-level binding energy from a ground state and a spin-polarised core-hole run, 3 runs (48 atoms, 9 k-points): 40 to 68 s each on 16 vCPUs (AMD EPYC), summing to 2.5 min.", "Together these used 16 vCPU-hours."]}}